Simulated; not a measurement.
{"formula": "BaNd2CuO5", "space_group": "P4/mbm", "property": "lattice thermal conductivity", "of": {"temperature_K": 300}, "method": {"name": "the phonons' Boltzmann equation with three-phonon, four-phonon and isotope scattering but none by spins, and wave-like tunnelling between branches, on forces from r²SCAN", "program": "Our DFT code, phono3py 4.13 and FourPhonon 1.3, with our own scripts for the force constants", "known_error": "In our test of r²SCAN near 300 K on 44 crystals that are bonded in three dimensions, it lay typically 13% above single crystals' measured values and 50% above polycrystals', and one in ten was off by a factor of 2. None of those was a metal or a magnet, or held hydrogen."}, "notes": ["The conductivity is a mean over directions, for the perfect lattice as it is at 0 K, whether or not that survives to this temperature.", "The force constants were fitted to the forces in 66 randomly displaced supercells, with Born charges found by perturbation theory in our DFT code with PBEsol+U, on the crystal as relaxed in that, with a U of 7 eV on Cu.", "The forces are those of the ferromagnetic state that was calculated, at 0 K. Heat that the spins carry is left out, and so is their scattering of phonons. That scattering would lower the lattice's part, above all where the spins are disordered. In our test at 300 K, MnF₂, MnO and MnTe, and NiO and Fe₂O₃ with a U, came out at 0.7 to 1.4 times their measured conductivities, but Cr₂O₃ at 3.4 times.", "The strongest bonds set the cubic forces' share, which says little of a loosely held atom.", "The carriers' medians are weighted by the heat that each mode carries, and that of the free path needn't be the product of the other two. These medians follow whichever modes still carry the heat, so more scattering can raise them.", "Branches are counted from the lowest at each wavevector.", "The phonons' mesh has 441 wavevectors, and a listed mode's share of the heat is that of all its equivalent wavevectors together. The modes nearest Γ also stand for the longer waves that the mesh misses, so their shares, and those of the lowest frequencies, depend on the mesh.", "Tunnelling between branches is in the conductivity, and is left out of the shares of the heat and of the medians.", "The 4f levels of Nd, which scatter phonons and hold heat in a real crystal, are left out.", "The heat capacity and the diffusivity too are the vibrations' alone.", "Wavevectors q are in the reciprocal axes of the conventional cell.", "Our tests of these vibrations against measurement had no crystal with a partly filled 4f shell in the core.", "The remaining notes are on the crystal's structure and ground state.", "Nd is calculated as trivalent, with its 4f electrons held in the core, so their moment and levels are left out. Its PAW file is pslibrary's, regenerated with an added f projector that was set by agreement with VASP.", "r²SCAN can choose the wrong magnetic order, or give one to a crystal that really has none."], "caution": "The crystal's structure or ground state is in some doubt; see the notes after the results.", "values": {"conductivity_W_per_m_K": 3.8, "conductivity_by_axis_W_per_m_K": {"a": 3.7, "b": 3.7, "c": 3.9}, "isotopically_pure_conductivity_W_per_m_K": 3.8, "conductivity_in_100_nm_grains_W_per_m_K": 2.9, "conductivity_by_axis_within_one_100_nm_grain_W_per_m_K": {"a": 2.9, "b": 2.9, "c": 3.0}, "frequency_below_which_heat_is_carried_in_100_nm_grains_cm-1": {"50%": 85, "90%": 310}, "percent_of_heat_by_the_lowest_three_branches_in_100_nm_grains": 48, "lattice_thermal_diffusivity_mm2_per_s": 1.6, "isochoric_heat_capacity_MJ_per_m3_K": 2.41, "heat_carriers": {"median_free_path_nm": 17, "median_speed_km_per_s": 2.5, "median_lifetime_ps": 6.6, "percent_of_heat_capacity_that_carries_half_the_heat": 1.2}, "frequency_below_which_heat_is_carried_cm-1": {"50%": 62, "90%": 246}, "percent_of_heat_by_frequency_cm-1": {"0 to 50": 38, "50 to 100": 26, "100 to 150": 16, "150 to 200": 5, "200 to 250": 5, "250 to 300": 2, "300 to 350": 1, "350 to 400": 1, "400 to 450": 1, "over 450": 4}, "percent_of_heat_by_branch": {"1": 17, "2": 23, "3": 20, "4": 1, "5": 1, "6": 0, "7 to 54": 38}, "modes_that_carry_the_most_heat": [{"branch": 3, "at": "q = (1/7, 0, 0)", "equivalent_wavevectors": 4, "frequency_cm-1": 38, "speed_km_per_s": 5.2, "lifetime_ps": 22, "percent_of_heat": 5.1}, {"branch": 2, "at": "q = (1/7, 0, 1/9)", "equivalent_wavevectors": 8, "frequency_cm-1": 31, "speed_km_per_s": 3.1, "lifetime_ps": 37, "percent_of_heat": 4.9}, {"branch": 3, "at": "q = (1/7, 0, 1/9)", "equivalent_wavevectors": 8, "frequency_cm-1": 50, "speed_km_per_s": 5.0, "lifetime_ps": 12, "percent_of_heat": 4.0}, {"branch": 3, "at": "q = (0, 0, 1/9)", "equivalent_wavevectors": 2, "frequency_cm-1": 38, "speed_km_per_s": 5.8, "lifetime_ps": 31, "percent_of_heat": 3.8}, {"branch": 2, "at": "q = (1/7, 0, 0)", "equivalent_wavevectors": 4, "frequency_cm-1": 23, "speed_km_per_s": 3.2, "lifetime_ps": 37, "percent_of_heat": 3.2}, {"branch": 1, "at": "q = (1/7, 0, 1/9)", "equivalent_wavevectors": 8, "frequency_cm-1": 29, "speed_km_per_s": 3.0, "lifetime_ps": 21, "percent_of_heat": 2.5}, {"branch": 2, "at": "q = (1/7, 1/7, 1/9)", "equivalent_wavevectors": 8, "frequency_cm-1": 38, "speed_km_per_s": 3.0, "lifetime_ps": 20, "percent_of_heat": 2.3}, {"branch": 3, "at": "q = (1/7, 1/7, 1/9)", "equivalent_wavevectors": 8, "frequency_cm-1": 62, "speed_km_per_s": 4.7, "lifetime_ps": 7.7, "percent_of_heat": 2.0}], "heat_capacity_weighted_anharmonic_linewidth_percent_of_frequency": 2.6, "cubic_forces_at_classical_thermal_displacements_percent_of_harmonic": 15, "four_phonon_percent_of_heat_carrying_phonons_scattering": 8, "tunnelling_percent_of_conductivity": 12}, "structure": {"cell": {"a": 6.72, "c": 5.824}, "sites": [["Ba", "2a", 0, 0, 0], ["Nd", "4h", 0.1723, 0.6723, 0.5], ["Cu", "2d", 0, 0.5, 0], ["O", "2b", 0, 0, 0.5], ["O", "8k", 0.3612, 0.8612, 0.2413]], "relaxed_in": "r²SCAN", "starting_structure": "a measured one from the Crystallography Open Database"}, "ground_state": {"method": "r²SCAN", "program": "our DFT code", "energy_above_hull_meV_per_atom": 0, "magnetic_order_without_4f_moments": "ferromagnetic", "kind_of_order_is_decided_in_this_method": false}, "notes_on_the_results": {"notes": ["The conductivity would be 9% higher without four-phonon scattering, and unchanged in the relaxation-time approximation.", "Our own correction for the longest sound waves, which phono3py's mesh samples poorly, gives 12% of the conductivity.", "The grains' walls are taken to scatter every phonon. The conductivity in grains includes 0.44 W/(m K) of tunnelling, which was calculated again with the walls' scattering added to the modes' widths. The values by axis within one grain include tunnelling.", "Tunnelling isn't calculated again for the mean values without four-phonon scattering and with one isotope of each element, but is held at 0.44 W/(m K).", "By the fitted force constants, the lowest optical mode at Γ is 87 cm⁻¹, moving the atoms mostly perpendicular to c, with 93% of its kinetic energy on Ba; and the lowest mode of the waves that double the cell, at X, is 63 cm⁻¹, moving the atoms mostly along c, with 43% of its kinetic energy on Nd and 42% on Ba. A mode can be low because its atoms are heavy, so these shares needn't show which atom is held most loosely.", "A separate calculation of its harmonic spectrum, by frozen waves, found no imaginary mode at its own wavevectors.", "The remaining notes are on the crystal's structure and ground state.", "The magnetic order is undecided, since the lowest states are too close to rank with confidence.", "The gap depends on the order: in r²SCAN and on the same k-points, another state, with opposed spins and no net moment, has a gap that is 0.13 eV wider.", "Without a U, the gap in r²SCAN of a compound with moments on an open d shell can be several times too narrow."]}, "run_times": {"this_property": ["Drawing of randomly displaced supercells: 1 s on 4 vCPUs (AMD EPYC).", "Our DFT code, r²SCAN single point, 70 runs (spin-polarised): from 19 s (54 atoms, 2×2×2 k-mesh) to 76 s (90 atoms, 12 k-points) on 16 vCPUs (AMD EPYC), summing to 45 min.", "Our DFT code, PBEsol+U single point, 5 runs (18 atoms, spin-polarised): from 6 s (24 k-points, light settings) to 24 s (144 k-points) on 4 vCPUs (AMD EPYC), summing to 57 s.", "Our DFT code, PBEsol+U search for the lowest filling of the orbitals, 2 runs (18 atoms, 3×3×3 k-mesh, spin-polarised, light settings): 5 to 7 s each on 4 vCPUs (AMD EPYC).", "Our DFT code, PBEsol+U relaxation (18 atoms, 36 k-points, spin-polarised, 7 steps): 60 s on 4 vCPUs (AMD EPYC).", "Our DFT code, PBEsol+U single point with band energies, 3 runs (18 atoms, 144 k-points, spin-polarised): from 9 s (bands at 22 k-points) to 23 s (bands at 40 k-points) on 16 vCPUs, summing to 45 s.", "Our DFT code, PBEsol+U DFPT permittivity and Born charges with their ground state (18 atoms, 54 k-points, 360-point k-mesh for the field's response in a reduced basis, spin-polarised): 5.0 min on 16 vCPUs (AMD EPYC).", "phono3py and FourPhonon, phonon Boltzmann transport with three-phonon scattering and randomly sampled four-phonon processes, after a fit of force constants to given forces (18 atoms, 441 three-phonon q-points): 2.9 min on 16 vCPUs (AMD EPYC).", "Together these used 14 vCPU-hours."]}}